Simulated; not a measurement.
{"formula": "Zr2RhB6", "space_group": "Pbam", "property": "orbital make-up of the electronic states", "method": {"name": "r²SCAN, with Löwdin's projections of the states", "program": "our DFT code", "known_error": "In our tests on 61 crystals, our DFT code and VASP agreed within 0.05 eV on a centre and 1 point on a share nine times in ten, but another choice of orbitals often changes a share by 10 to 60% of itself, and typically moves a centre by 0.1 eV, or by 0.3 for an early metal's d and 0.7 for a metal's p."}, "notes": ["Our DFT code projects the states on free atoms' orbitals, made orthogonal by Löwdin's method, and our own script averages over energy, so counts and shares are approximate.", "A shell's centre is the mean energy of the middle 80% of its filled states, over all its element's atoms, and its marks are the means around their 10% and 90% points. Its count includes its share of the bonds, so a formally empty shell has one too.", "Energies are from the Fermi level, and states are counted down to −12 eV, or −17 for Zr 4d and B 2p. A shell may have gaps between its marks, so its centre is a mean and needn't be a level. Weight in a distant band can pull a mark far out, and the centre too.", "Densities of states are of both spins, and are converged to about 5%, except beside narrow peaks and in dips. Those at the Fermi level are averaged over about 0.1 eV, so beside a steep edge they take in its tail.", "The rest of the states lies in shells that aren't named, such as most elements' outer s, or in no orbital, as between the atoms. Most metals' empty p shells aren't projected on, so their neighbours' counts and shares take in part of that weight."], "structure": {"cell": {"a": 9.018, "b": 11.285, "c": 3.456}, "sites": [["Zr", "4g", 0.0544, 0.1286, 0], ["Zr", "4g", 0.1768, 0.4117, 0], ["Rh", "4g", 0.1425, 0.6782, 0], ["B", "4h", 0.0211, 0.2889, 0.5], ["B", "4h", 0.0517, 0.5631, 0.5], ["B", "4h", 0.1052, 0.9715, 0.5], ["B", "4h", 0.1337, 0.8184, 0.5], ["B", "4h", 0.2014, 0.2396, 0.5], ["B", "4h", 0.2487, 0.0774, 0.5]], "relaxed_in": "r²SCAN", "starting_structure": "a calculated one from the Open Quantum Materials Database"}, "values": {"filled_shells": {"Zr 4d": {"electrons_per_atom": 2.9, "centre_eV": -4.0, "lower_mark_eV": -9.4, "upper_mark_eV": -0.7}, "Rh 4d": {"electrons_per_atom": 8.0, "centre_eV": -4.29, "lower_mark_eV": -7.5, "upper_mark_eV": -1.4}, "B 2p": {"electrons_per_atom": 2.5, "centre_eV": -5.36, "lower_mark_eV": -10.1, "upper_mark_eV": -2.2}}, "states_at_the_fermi_level_per_eV_per_atom": 0.21, "mean_states_per_eV_per_atom_in_ranges_from_the_fermi_level": {"−1.5 to 0 eV": 0.23, "−0.3 to 0 eV": 0.27, "0 to 0.3 eV": 0.28, "0 to 1.5 eV": 0.24}, "shares_at_the_fermi_level_percent": {"B 2p": 35, "Rh 4d": 30, "Zr 4d": 29, "the rest": 6}, "states_at_the_fermi_level_per_eV_per_atom_of_its_element": {"Zr 4d": 0.28, "Rh 4d": 0.55, "B 2p": 0.11}}, "ground_state": {"method": "r²SCAN", "program": "our DFT code", "energy_above_hull_meV_per_atom": 40, "magnetic_order": "none"}, "notes_on_the_results": {"notes": ["Within 1.5 eV of the Fermi level the density of states, per eV and atom and averaged over about 0.1 eV, is highest (0.31) at +0.20 eV. Within 1.5 eV of the Fermi level it is lowest (0.15) at −1.45 eV."]}, "run_times": {"this_property": ["Our DFT code, r²SCAN single point with density of states (36 atoms, 160 k-points, 912-point k-mesh for the density of states): 2.1 min on 16 vCPUs (Intel Xeon)."]}}